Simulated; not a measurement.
{"step": "Al(CH3)2Cl* → Al(CH3)2* + Cl*", "covered_by": "N(CH3)2*, 5 in the cell, or 3.6 a nm²", "face": "Al₃Ta(110)", "about": "Part of a network of reactions for the thermal atomic layer deposition of Al3Ta on itself. The slab was cut from the crystal at rev-vdW-DF2's lattice (a = 3.846, c = 8.550 Å), and is 8.1 Å thick, with its lowest 57% of atoms held and Al outermost. In rev-vdW-DF2 it had the lowest surface energy of 23 endings of 9 low-index faces that aren't polar, each in its smallest cell, at chemical potentials midway between those of the film's equilibria with its two neighbouring solids. In rev-vdW-DF2's tests of this slab with Cl, CO and an adatom, a finer k-mesh than the energies' moved an energy of adsorption by up to 0.01 eV (0.7%), a wider cell (where the site was the same) by 0.01 eV (0.6%), and more held layers by 0.04 eV (2.3%), where the percentages are of those energies' mean size.", "method": "Plane-wave PAW DFT in our DFT code. rev-vdW-DF2 made the structures and vibrations, from starts that learned potentials proposed, and r²SCAN+rVV10, optB88-vdW and RPBE are single points on those structures. optB88-vdW is close kin to rev-vdW-DF2, so their agreement shows little. RPBE has no dispersion, so it binds large fragments too weakly, to the slab and to each other. A star marks what is adsorbed. Energies are electronic, with no zero-point energy unless they say so. PET-MAD ran with D3 dispersion. The slab is Al66Ta18, with its lowest 48 atoms held, in a cell of 1.40 nm² by 25 Å, with a dipole correction. Its k-mesh is 2×2 shifted for structures and 3×3 for energies, which are extrapolated from a Gaussian smearing of 0.2 eV. Each energy had a search for lower electronic states. rev-vdW-DF2's also tested for a magnet, and the other methods have spin only where it found one. In a bond or a structure the slab's atoms are marked (s) and the layer's (l), and z is from the slab's highest atom under the layer alone. Atoms count as bonded within 1.22 times the sum of their covalent radii plus 0.1 Å, and hollows of different stacking aren't told apart. Wavenumbers are with the slab held still, so by the reduced mass the stretch of a bond to one of its atoms is too low, by up to about half where that atom is much the lighter. The layer is held still too, so the stretch of a heavy atom's bond to one of its light atoms can be several times too low. The layer's copies are spectators, and whatever the equation names is added to them. Every structure has that same count, which stay whole on the slab but are arranged anew, and its energy is taken against the layer alone, as its own search arranged it, which needn't be the lowest way. What is added can squeeze the spectators into the rest of a small cell, which can cost more than on a wide face at this coverage. Only a metal atom that is added, bare or in a complex, may bond to spectators, and not if one of its ligands is their like. Any other bond to one counts as another species, and so as another step. Whether such a layer would form, or last at a process's temperature, isn't tested here. Each reactant and product is at its lowest found, in a cell of its own with the whole layer. But Al(CH3)2Cl* was sought by landing the free molecule, so a lower form may lie behind a barrier. A path may pass through such a form, and the values still count from the given one.", "the_layer_alone_in_rev-vdW-DF2": {"copies_by_their_bonds": {"N to 2 Al": 5}}, "search": "The learned potential PET-MAD began 18 scans and 40 guesses with the bonds half made, tried tops in 96 further arrangements of the spectators, and refined the lowest. A further search put DFT's top on the clean face among the spectators. DFT tried only the lowest few paths, and a lower one may exist. Moves between sites, of the spectators too, are taken to be faster than the step.", "known_errors": ["Against 15 barriers of small molecules on Ru, Rh, Ir and NiAl, derived from measurements (three are those of functionals that match molecular beams, one of them RPBE), the mean absolute error was 0.41 eV (46% of the mean size) in rev-vdW-DF2, 0.50 (55%) in r²SCAN+rVV10, 0.35 (39%) in optB88-vdW and 0.16 (18%) in RPBE. On average rev-vdW-DF2 put the 7 from the gas 0.56 eV (77%) too low, the 5 splittings on the surface 0.29 eV (31%) too low and the 3 recombinations 0.28 eV (22%) too high. In rev-vdW-DF2, 29 differences between them of over 0.2 eV (0.87 on average) were 58% off, and 86% had the right sign. So rev-vdW-DF2 missed our pass mark (0.2 eV and 25%, with differences under 50% off and 85% right in sign). RPBE met it. Trends between faces are barely tested. No measured case had a halogen, a precursor or a large ligand, or was on Mo or a silicide.", "In all 26 whole reactions that were checked against tabulated enthalpies (of metal halides, carbonyls and RuO₄), all four methods put the way from the gaseous precursor to the film too far uphill, by a mean 1.6 to 1.9 eV a molecule (47% to 57% of the mean size). Their spread doesn't show this error, and how it's shared among the steps is unknown.", "That check is of clean faces. Among spectators only two values were checked, water's binding among O on Ru and CO's barrier to burning among O on Rh (with 0.44 of a layer, against the measured 0.5), and the mean absolute error was 0.18 eV (20% of the mean size) in rev-vdW-DF2, 0.33 (37%) in r²SCAN+rVV10, 0.18 (21%) in optB88-vdW and 0.27 (30%) in RPBE. These are too few for a pass.", "A lower arrangement may exist. A fragment that is no step's reactant has seldom had such a start.", "Of 161 random states and tops on covered faces, a search twice as long from another seed found one lower by over 0.1 eV for 29 (18%), by 1.12 eV at most, and only a higher one for 25. It found one for 1 of the 2 that had none.", "In 14 random cases with no spin in the narrower cells, VASP's r²SCAN+rVV10 gave the saddles' heights over their two ends within 0.008 eV of this program's on average (1.0% of their mean size), and 0.04 eV at worst."], "outcome": "The top is a saddle that was converged on DFT's forces, with a negative curvature along its mode. DFT relaxations from its two sides gave the structures before and after it. Those could stop at 0.05 eV/Å, so either may be a shelf and no true minimum.", "top_above_the_reactants_eV": {"covered": {"rev-vdW-DF2": 0.6, "r²SCAN+rVV10": 0.7, "optB88-vdW": 0.53, "RPBE": 0.46, "range": "0.24 eV, 42% of their mean size (0.17 eV without RPBE)"}, "clean": {"r²SCAN+rVV10": 0.62, "optB88-vdW": 0.59, "RPBE": 0.52}}, "top_above_the_free_molecule_eV": {"covered": {"rev-vdW-DF2": -0.09, "r²SCAN+rVV10": -0.26, "optB88-vdW": -0.19, "RPBE": 1.56, "range": "1.82 eV, 347% of their mean size (0.17 eV without RPBE)", "signs": "differ, but only by RPBE's"}, "clean": {"r²SCAN+rVV10": -1.07, "optB88-vdW": -0.89, "RPBE": -0.11}}, "rise_of_the_top_from_the_clean_face_eV": {"r²SCAN+rVV10": 0.81, "optB88-vdW": 0.7, "RPBE": 1.66, "signs": "agree"}, "entrance": "PET-MAD pressed the molecule through the layer onto the slab and lifted it off in several ways, and DFT relaxed only the highest point of the lowest one or two, with the height of its centre held and springs that keep its bonds from stretching far, which can raise it. A point whose layer then moved by over 0.8 Å is passed over, so the easiest way in may be lower. It lay 3.1 Å from the slab, and at -0.49 eV against the free molecule in rev-vdW-DF2. So no clear barrier over the gas was seen, but the potential may hide one further in. The layer moved by up to 0.5 Å in that relaxation, so a point further in may lie higher.", "rates": {"about": "By transition-state theory, at kT/h over the highest in free energy of the top and the two sides, with no tunnelling, diffusion or count of equivalent paths. Where two fragments meet, a constant is per site, and is to be multiplied by both coverages. The adsorbate's atoms vibrate harmonically on a rigid slab, with imaginary modes and those under 50 cm⁻¹ raised to that, which understates the entropy of what is loosely bound. They leave out the layer's own vibrations and the entropy of its arrangements. The products apart have no energy here, so no rise to them is counted.", "°C": [200, 300, 400], "forward": {"rev-vdW-DF2_zero_point_change_to_the_top_eV": -0.05, "rev-vdW-DF2_prefactor_over_the_top_at_300_°C_per_s": "2.6e+13", "log10_rate_constant_per_s": {"rev-vdW-DF2": [7.4, 8.5, 9.3], "r²SCAN+rVV10": [6.4, 7.7, 8.6], "optB88-vdW": [8.2, 9.2, 9.9], "RPBE": [9.0, 9.8, 10.4], "range": [2.6, 2.1, 1.8], "range_without_RPBE": [1.8, 1.5, 1.3]}}, "from_the_gas": {"about": "Of an ideal gas that is trapped at every collision, and then either leaves or takes this step, on 15 sites a nm². It assumes a free way to where the path begins, which may be a ready hole in the layer, so the real chance may be orders of magnitude lower.", "collisions_per_site_and_s_at_10_Pa": [8400.0, 7600.0, 7000.0], "log10_chance_per_collision_if_the_way_in_is_free": {"rev-vdW-DF2": [-5.5, -5.5, -5.5], "r²SCAN+rVV10": [-3.7, -4.0, -4.2], "optB88-vdW": [-4.5, -4.7, -4.8], "RPBE": [-23.0, -20.0, -17.8], "range": [19.3, 16.0, 13.6], "range_without_RPBE": [1.8, 1.5, 1.3]}}}, "in_rev-vdW-DF2": {"apart": {"Al(CH3)2Cl*": "Al to 2 Al and 1 Ta; C to 1 Al; Cl to 1 Al", "Al(CH3)2*": "Al to 2 Al and 1 Ta; C to 1 Al; Al to a spectator's N"}, "along_the_path": {"before": {"eV_against_the_top_on_the_structures_mesh": -0.42, "parting_Al1–Cl10_Å": 2.4, "bonded": "Al to 3 Al and 1 Ta; C to 1 Al; Cl to 1 Al"}, "top": {"eV_against_the_top_on_the_structures_mesh": 0.0, "parting_Al1–Cl10_Å": 3.34, "bonded": "Al to 2 Al and 1 Ta; Cl to 1 Al"}, "after": {"eV_against_the_top_on_the_structures_mesh": -0.07, "parting_Al1–Cl10_Å": 3.59, "bonded": "Al to 2 Al and 1 Ta; C to 1 Al; Cl to 2 Al"}}, "at_the_top": {"bonds_to_the_slab_Å": {"Al1–Al(s)": [2.72, 2.76], "Al1–Ta(s)": [2.76], "Cl10–Al(s)": [2.29]}, "own_bonds_Å": {"Al1–C2": 2.01, "Al1–C6": 2.05}, "bader_charge_e": -0.92, "bader_charges_e": {"Al1": 1.44, "C2": -0.7, "C6": -0.77, "Cl10": -0.83}, "work_function_eV": {"the_layer_alone": 3.1, "with_it": 3.58}, "wavenumbers_cm-1": "52i 71 85 101 136 140 178 193 194 225 237 287 504 527 553 590 610 695 1160 1186 1372 1377 1393 1396 2885 2910 2971 2980 2999 3024", "to_the_nearest_spectators_Å": ["H7–H(l) 2.02", "H3–H(l) 2.14", "H4–H(l) 2.16"], "structure_Å": "Al1 0.00 0.00 1.31; C2 -0.59 1.37 2.66; H3 -1.65 1.20 2.90; H4 -0.45 2.44 2.47; H5 0.00 1.14 3.57; C6 -0.62 -1.62 2.40; H7 -0.81 -2.66 2.11; H8 -1.55 -1.28 2.89; H9 0.17 -1.68 3.17; Cl10 2.70 1.75 2.20; Ta(s) 0.77 -0.01 -1.34; Al(s) -0.61 2.22 -0.21; Al(s) -0.63 -2.20 -0.15; Al(s) 2.20 2.13 -0.01; H(l) -0.71 -4.66 2.44; H(l) -3.76 0.84 2.89; H(l) 0.81 3.95 1.57"}}, "notes": ["On the clean face, the saddle's mode hardly changes the reacting Al–Cl distance, so it's mainly another motion, such as a turn, a slide or an approach to the slab.", "In RPBE the reactant lies above the free molecule at this structure, so barriers and rates from that state mean little there."], "run_times": ["a search for a fragment's layers with the learned potential PET-MAD (174 atoms): 5,022 s on 16 vCPUs (AMD EPYC).", "anneals by molecular dynamics, and relaxations with a learned potential, and not DFT (129 atoms): 74 s on one shared H100.", "relaxations with a learned potential, and not DFT (129 atoms): 1 s on one shared H100.", "rev-vdW-DF2 relaxation of a slab in our DFT code, 5 runs (129 atoms): 98 to 174 s each on 16 vCPUs (AMD EPYC, Intel Xeon).", "rev-vdW-DF2 single point on a slab in our DFT code, with a search for lower electronic states, 3 runs (129 to 139 atoms): 54 to 320 s each on 16 vCPUs (AMD EPYC, Intel Xeon).", "a search for a fragment's poses with the learned potential PET-MAD (94 atoms): 876 s on 16 vCPUs (AMD EPYC).", "a search for a step's saddles with the learned potential PET-MAD, 3 runs (94 to 139 atoms): 1,047 to 1,628 s each on 16 vCPUs (AMD EPYC, Intel Xeon).", "a search for a fragment's poses among spectators with the learned potential PET-MAD (139 atoms): 1,546 s on 16 vCPUs (Intel Xeon).", "rev-vdW-DF2 search for a saddle and its ends in our DFT code, with the learned potential PET-MAD choosing the steps, 2 runs (139 atoms): 499 to 754 s each on 16 vCPUs (AMD EPYC, Intel Xeon).", "r²SCAN+rVV10 single point on a slab in our DFT code, with a search for lower electronic states, 2 runs (129 to 139 atoms): 218 to 540 s each on 16 vCPUs (AMD EPYC, Intel Xeon).", "optB88-vdW single point on a slab in our DFT code, with a search for lower electronic states, 2 runs (129 to 139 atoms): 62 to 137 s each on 16 vCPUs (AMD EPYC, Intel Xeon).", "RPBE single point on a slab in our DFT code, with a search for lower electronic states, 2 runs (129 to 139 atoms): 56 to 161 s each on 16 vCPUs (AMD EPYC, Intel Xeon).", "rev-vdW-DF2 force constants of an adsorbate by finite differences in our DFT code, 2 runs (139 atoms): 430 to 719 s each on 16 vCPUs (AMD EPYC, Intel Xeon)."]}